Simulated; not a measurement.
{"formula": "Sc2Co2Ga3", "space_group": "C2/m", "property": "orbital make-up of the electronic states", "method": {"name": "r²SCAN, with Löwdin's projections of the states", "program": "our DFT code", "known_error": "In our tests on 61 crystals, our DFT code and VASP agreed within 0.05 eV on a centre and 1 point on a share nine times in ten, but another choice of orbitals often changes a share by 10 to 60% of itself, and typically moves a centre by 0.1 eV, or by 0.3 for an early metal's d and 0.7 for a metal's p."}, "notes": ["Our DFT code projects the states on free atoms' orbitals, made orthogonal by Löwdin's method, and our own script averages over energy, so counts and shares are approximate.", "A shell's centre is the mean energy of the middle 80% of its filled states, over all its element's atoms, and its marks are the means around their 10% and 90% points. Its count includes its share of the bonds, so a formally empty shell has one too.", "Energies are from the Fermi level, and states are counted down to −12 eV, or −17 for Sc 3d, Ga 4s and Ga 4p. A shell may have gaps between its marks, so its centre is a mean and needn't be a level. Weight in a distant band can pull a mark far out, and the centre too.", "Densities of states are of both spins, and are converged to about 5%, except beside narrow peaks and in dips. Those at the Fermi level are averaged over about 0.1 eV, so beside a steep edge they take in its tail.", "The rest of the states lies in shells that aren't named, such as most elements' outer s, or in no orbital, as between the atoms. Most metals' empty p shells aren't projected on, so their neighbours' counts and shares take in part of that weight.", "The d shell of Sc is wide enough to take in part of the neighbours' states, so its weight in the filled states and at the Fermi level can be too high.", "The remaining notes are on the crystal's structure and ground state.", "r²SCAN puts the magnetic metals Cr, Fe and Co too low in energy beside many of their compounds, so one that has been made can seem unstable, most of all where that element is among its competing phases."], "caution": "The crystal's structure or ground state is in some doubt; see the notes after the results.", "values": {"filled_shells": {"Sc 3d": {"electrons_per_atom": 1.8, "centre_eV": -1.98, "lower_mark_eV": -5.6, "upper_mark_eV": -0.4}, "Co 3d": {"electrons_per_atom": 8.0, "centre_eV": -1.59, "lower_mark_eV": -3.0, "upper_mark_eV": -0.6}, "Ga 4s": {"electrons_per_atom": 1.1, "centre_eV": -6.94, "lower_mark_eV": -9.6, "upper_mark_eV": -2.6}, "Ga 4p": {"electrons_per_atom": 2.4, "centre_eV": -3.33, "lower_mark_eV": -7.4, "upper_mark_eV": -0.7}}, "states_at_the_fermi_level_per_eV_per_atom": 0.47, "mean_states_per_eV_per_atom_in_ranges_from_the_fermi_level": {"−1.5 to 0 eV": 1.06, "−0.3 to 0 eV": 0.51, "0 to 0.3 eV": 0.5, "0 to 1.5 eV": 0.58}, "shares_at_the_fermi_level_percent": {"Co 3d": 33, "Sc 3d": 33, "Ga 4p": 22, "Ga 4s": 2, "the rest": 9}, "states_at_the_fermi_level_per_eV_per_atom_of_its_element": {"Sc 3d": 0.54, "Co 3d": 0.54, "Ga 4s": 0.026, "Ga 4p": 0.24}}, "structure": {"cell": {"a": 9.192, "b": 3.926, "c": 6.482, "beta": 113.11}, "sites": [["Sc", "4i", 0.3511, 0, 0.2191], ["Co", "4i", 0.3672, 0, 0.8033], ["Ga", "2a", 0, 0, 0], ["Ga", "4i", 0.1339, 0, 0.4499]], "relaxed_in": "r²SCAN", "starting_structure": "a calculated one from the Alexandria database"}, "ground_state": {"method": "r²SCAN", "program": "our DFT code", "energy_above_hull_meV_per_atom": 54, "magnetic_order": "antiferromagnetic"}, "notes_on_the_results": {"notes": ["Within 1.5 eV of the Fermi level the density of states, per eV and atom and averaged over about 0.1 eV, is highest (1.66) at the lower end of that range. Within 1.5 eV of the Fermi level it is lowest (0.40) at +1.05 eV.", "The remaining notes are on the crystal's structure and ground state.", "DFT often gives a metal weak moments that the real one lacks, so this one's may not be real."]}, "run_times": {"this_property": ["Our DFT code, r²SCAN single point with density of states (7 atoms, 600 k-points, 3,564-point k-mesh for the density of states, spin-polarised): 3.3 min on 16 vCPUs (AMD EPYC)."]}}